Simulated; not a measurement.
{"formula": "Rb5OBrCl2", "space_group": "Immm", "property": "refractive index and optical absorption", "method": {"name": "r²SCAN+rVV10 by independent particles, moved to HSE06's gap, without excitons, local fields, phonons or spin–orbit coupling", "program": "dft", "known_error": "In our tests on 54 crystals with direct gaps over 1.2 eV, it missed the refractive index measured below the gap by 3% on average, while Abbe numbers were about a quarter too high, and absorption near the edge was often only half the measured."}, "notes": ["The onsets share the error of HSE06's gap. In our tests on 150 semiconductors to which it gave 1 to 4 eV, HSE06 missed the measured gap by 0.3 eV on average, and was up to about 1 eV too narrow in ionic ones."], "caution": "Some of these results are doubtful; see the notes after them.", "values": {"refractive_index_at_long_wavelengths": 1.58, "electronic_permittivity": 2.51, "refractive_index_at_589_nm": 1.62, "refractive_index_at_589_nm_by_polarisation": {"along a": 1.6, "along b": 1.63, "along c": 1.62}, "birefringence_at_long_wavelengths": 0.019, "birefringence_at_589_nm": 0.024, "abbe_number": null, "onset_of_direct_absorption_at_1_per_μm_eV": 2.84, "onset_above_band_gap_eV": 0.9, "onset_of_direct_absorption_at_10_per_μm_eV": 5.97, "direct_absorption_at_589_nm_per_μm": 0.17, "efficiency_of_an_ideal_solar_cell_0.5_μm_thick_by_direct_absorption_percent": 6.4}, "structure": {"cell": {"a": 5.249, "b": 7.498, "c": 15.748}, "sites": [["Rb", "2a", 0, 0, 0], ["Rb", "8l", 0, 0.2571, 0.375], ["O", "2b", 0, 0.5, 0.5], ["Br", "2d", 0.5, 0, 0.5], ["Cl", "4i", 0, 0, 0.2054]], "relaxed_in": "r²SCAN+rVV10", "starting_structure": "a calculated one from the Alexandria database"}, "ground_state": {"method": "r²SCAN+rVV10", "program": "dft", "energy_above_hull_meV_per_atom": 32, "magnetic_order": "none"}, "notes_on_the_results": {"notes": ["Every transition is moved up by 0.93 eV, which makes the least direct gap 1.93 eV, as in HSE06. That is also its band gap.", "The transition across r²SCAN+rVV10's least direct gap, at Γ, is weak: its Kane energy 2|p|²/m is 0.04 eV, as a mean over polarisations (0.11 along a, 0.00 along b and 0.00 along c). No transition at that point up to 3.0 eV higher has a mean Kane energy of 1 eV.", "Direct absorption that is under 1 per μm, but can still matter in a thick piece, begins at the least direct gap of 1.93 eV.", "Some polarisation reaches 1 per μm at 2.74 eV, and at 4.41 eV all of them do, a spread of 1.68 eV. By axis, it is first reached at 4.41 eV along a, 2.74 eV along b and 2.80 eV along c. In between, the strongest absorption falls back to 1.7 per μm, at 4.20 eV.", "Light of 589 nm lies above the direct gap, so the index there is the real part of a complex one, which we haven't tested and which can change fast with the wavelength. The mean index rises by 0.0200 from 656 to 486 nm, for an Abbe number of 30.8, which doesn't count, since the crystal absorbs at or near those wavelengths.", "Sunlight (AM1.5G) offers 16.1 mA/cm² above the band gap of 1.93 eV, of which a film 500 nm thick on a mirror, with no reflection at its front, absorbs 4.4. With only the radiative loss of a perfect absorber with that gap, a film's efficiency would be 6.4%.", "The remaining notes are on the crystal's structure and ground state.", "At its size, the gap in r²SCAN+rVV10 is typically 20 to 40% too narrow, by our tests, and can be under half the real one."]}, "run_times": {"this_property": ["HSE06 single point with band energies (9 atoms, 48 k-points, bands at 1 k-point): 35 s on 16 vCPUs (Intel Xeon).", "r²SCAN+rVV10 single point with independent-particle optics (9 atoms, 120 k-points, 60-point k-mesh for the optics, 90 bands, k·p interpolation between the k-points): 72 s on 4 vCPUs (Intel Xeon).", "r²SCAN+rVV10 single point with independent-particle optics (9 atoms, 120 k-points, 1 k-point for the optics, 16 empty bands): 41 s on 4 vCPUs (Intel Xeon).", "Together these used 17 vCPU-minutes."]}}